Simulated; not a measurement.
{"formula": "Ag5Al2", "space_group": "C2/c", "property": "optical response and colour of a metal", "method": {"name": "r²SCAN", "program": "dft", "known_error": "In our tests on 21 metals, its reflectance near 633 nm missed the measured one by 4 percentage points in the median, but by 19 to 28 in copper, TiN and AuAl₂, and in an earlier test by 38 in VN."}, "notes": ["The spectrum is that of independent particles, without local fields or spin–orbit coupling. The free electrons' damping isn't calculated, but taken as 0.1 eV. The transitions between bands are smeared by 0.1 eV, and their lifetimes, which would smooth peaks and dips, are left out.", "A reflectance is a flat surface's at normal incidence, and the colour is that of its mirror reflection in daylight. They and ε are means over polarisations. The film is free-standing and has that mean ε, and the sunlight is AM1.5G. The sphere is far smaller than the wavelength, and a value for a range is a mean over photon energy.", "r²SCAN puts the filled d bands of Ag too high, so any transitions from them begin too low, in a true metal by some tenths of an eV.", "The lowest plasmon is taken as the first energy at which ε₁ rises through zero with an ε₂ under 2, or under 5 if that zero is sharp."], "structure": {"cell": {"a": 12.756, "b": 4.936, "c": 7.411, "beta": 94.87}, "sites": [["Ag", "4e", 0, 0.1834, 0.25], ["Ag", "8f", 0.135, 0.1782, 0.9606], ["Ag", "8f", 0.2164, 0.3309, 0.3219], ["Al", "8f", 0.075, 0.3269, 0.6062]], "relaxed_in": "r²SCAN", "starting_structure": "a calculated one from the Alexandria database"}, "values": {"unscreened_plasma_energy_of_free_electrons_eV": 6.86, "least_unscreened_plasma_energy_over_polarisations_eV": 6.53, "polarisation_of_plasmon_and_onset": "none, as they are those of the mean ε", "lowest_plasmon_eV": null, "interband_onset_eV": null, "reflectance_percent": {"450 nm": 60, "550 nm": 60, "633 nm": 70, "650 nm": 72}, "permittivity_at_633_nm": {"ε1": -11, "ε2": 11}, "interband_ε2": {"0.5 eV": 88, "0.75 eV": 46, "1 eV": 33, "1.25 eV": 18, "1.5 eV": 12, "2 eV": 10, "3 eV": 11, "5 eV": 3.6}, "plasmonic_quality_−ε1/ε2_at_633_nm": 1.1, "colour_CIELAB": {"L*": 83, "a*": 5, "b*": 2, "C*": 6}, "sunlight_absorbed_by_an_opaque_piece_percent": 24, "daylight_through_a_10_nm_film_percent": 33, "width_of_hyperbolic_range_eV": 0.0, "absorption_of_a_small_sphere_in_water_um2_per_um3": {"400 to 700 nm": 19, "700 to 1350 nm": 2.4}, "mean_interband_ε2_from_800_to_2500_nm": 34}, "ground_state": {"method": "r²SCAN", "program": "dft", "energy_above_hull_meV_per_atom": 19, "magnetic_order": "none"}, "notes_on_the_results": {"notes": ["The free electrons' plasma energy is 6.86 eV (7.2 along a, 6.8 perpendicular to the ab plane and 6.5 along b). The mean ε₁ first rises through zero at 7.79 eV, but with an ε₂ of 2.5 that is too damped to count as a plasmon. With such a loss a zero counts only if its width is under a fifth of its energy, and this one's width is more than that energy. The mean ε has no plasmon up to 21 eV.", "Up to 8 eV, the mean ε₂ of the transitions between bands has a local peak of 12 at 2.6 eV. It is already over 1 at 0.3 eV, the lowest energy that is looked at, so no onset is given.", "At 633 nm, by axis, ε is −15 + 9.6i along b, −10 + 13i at 46° from a and −8.4 + 9.4i at 41° from c. Depending on the polarisation, the reflectance runs from 66 to 77%, a contrast of 11 points.", "The absorption of a small sphere of it in water has no strong, clear peak between 0.5 and 5 eV, but rises to 138 μm² per μm³ by 5 eV. The sphere's plasmon needs ε₁ near −3.5 and a small ε₂.", "From 7.40 eV to 7.96 eV, ε₁ is negative for one polarisation and positive for another. But to count as hyperbolic it has to be larger in size than ε₂ in both, and no such range is 0.05 eV wide. Within that stretch it comes nearest at 7.69 eV, where ε is −0.09 + 2.5i nearly perpendicular to the bc plane and 0.09 + 2.5i at 9° from c."]}, "run_times": {"this_property": ["r²SCAN single point with independent-particle optics (14 atoms, 288 k-points, 144-point k-mesh for the optics, 173 bands, k·p interpolation between the k-points): 61 s on 16 vCPUs (AMD EPYC)."]}}